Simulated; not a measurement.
{"formula": "W5Si3", "space_group": "I4/mcm", "property": "dilute substitutional solute", "of": {"solute": "Se"}, "method": {"name": "r²SCAN supercell, relaxed in a fixed cell and corrected for its strain", "program": "dft", "known_error": "In pure non-magnetic metals, plain r²SCAN missed 22 measured heats of solution by 0.13 eV on average and up to 0.5, 32 changes of volume by 0.6 Å³ and up to 3.8, with transition metals' the worst, and 18 bindings with a vacancy by 0.07 eV and up to 0.2, and all three heats at saturation were 0.3 to 0.7 eV too high; no compound was checked."}, "notes": ["One atom of Se took the place of one of Si or W in a supercell of 48 atoms that repeats every 9.6 Å, and the atoms were relaxed in the fixed cell. Each of four unlike sites was calculated.", "No site between the atoms was calculated. Each relaxation kept its starting symmetry, so a lower form with less would have been missed. Zero-point motion and the entropy of vibrations are left out.", "An element's sites are numbered in the order in which the structure lists them.", "The values leave out spin–orbit coupling."], "values": {"replaces": "Si", "site": ["Si", "8h", 0.1678, 0.6678, 0], "heat_of_solution_from_its_element_eV": 2.68, "chemical_potential_of_the_replaced_atom_for_that_heat_from_its_element_eV": -0.47, "heat_of_solution_at_saturation_eV": 3.6, "change_of_volume_Å3_per_solute_atom": 2.6}, "structure": {"cell": {"a": 9.618, "c": 4.941}, "sites": [["W", "4b", 0, 0.5, 0.25], ["W", "16k", 0.0755, 0.2236, 0], ["Si", "4a", 0, 0, 0.25], ["Si", "8h", 0.1678, 0.6678, 0]], "relaxed_in": "r²SCAN", "starting_structure": "a calculated one from the Materials Project"}, "ground_state": {"method": "r²SCAN", "program": "dft", "energy_above_hull_meV_per_atom": 20, "magnetic_order": "none"}, "notes_on_the_results": {"notes": ["Its heat of solution on Si2 is 2.68 eV, counted from trigonal Se (space group P3_121). That is for the growth of the host that favours the solute most, with a chemical potential, counted from the element at 0 K, of −0.47 eV for Si, in equilibrium with solid W₂Si from OQMD. It would be 2.82 eV on W2, 3.33 eV on Si1 and 3.82 eV on W1, in the growth that favours each. At saturation the heat on Si2 is 3.60 eV, with chemical potentials, counted from the elements at 0 K, of −0.92 eV for Se and −0.47 eV for Si, in equilibrium with solid W₂Si from OQMD and solid WSe₂ from the Materials Project. That heat depends on how stable solid W₂Si really is, for which only a predicted structure was used. The higher that is, the less dissolves. The host lies 20 meV per atom above its competing phases, which set the chemical potentials. Its own atoms' are on average that much higher, and one element's may be several times that, which would shift the heats.", "Relaxing moves the nearest atoms: 10 W by 0.04 Å outwards on average. By the cell's stress and the host's bulk modulus, each atom of Se would swell the crystal by 2.6 Å³, or 18% of a mean atom's volume. No moment was put on the solute."]}, "run_times": {"this_property": ["Choice of a supercell: 3 s on 16 vCPUs (AMD EPYC).", "r²SCAN single point, 11 runs: from 36 s (48 atoms, 3×3×3 k-mesh, spin-polarised) to 2.6 min (48 atoms, 200 k-points) on 16 vCPUs (AMD EPYC), summing to 12 min.", "r²SCAN relaxation in a fixed cell, 8 runs (48 atoms, 3×3×3 k-mesh): from 24 s (5 steps) to 66 s (8 steps) on 16 vCPUs (AMD EPYC), summing to 4.8 min.", "Together these used 4.5 vCPU-hours.", "Its runs, timed or not, include those on the perfect crystal, but not any shared ones behind its elements' energies and its competing phases."]}}